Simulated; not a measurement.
{"formula": "CeCr3(BO3)4", "space_group": "R32", "property": "effective masses", "method": {"name": "r²SCAN+U without spin–orbit coupling or phonons, as the bare bands' conductivity masses, averaged over each edge's carriers at 300 K", "program": "The DFT code and BoltzTraP2 26.3.1"}, "notes": ["A carrier's mass is the harmonic mean over directions.", "The distance to the next band is the least at one k-point, among the states within 0.1 eV of the edge.", "A density-of-states mass is that of one band with both spins which would hold as many carriers.", "The moments are held in their order, which a real crystal may have lost at 300 K. Another order, even of nearly the same energy, can halve or double a heavy mass.", "Values are capped at 50 mₑ. A heavier mass is only rough, and the interpolation's noise can make it far too light.", "These masses can depend strongly on the U, and with the same U two codes differed by a quarter in one of our tests. Real carriers in such a crystal may hop as small polarons, which are left out.", "The remaining notes are on the crystal's structure and ground state.", "In our tests on oxides, the gap in r²SCAN with a U missed measured ones by 0.5 eV on average, and was about as often too wide as too narrow.", "r²SCAN+U can choose the wrong magnetic order, or give one to a crystal that really has none."], "caution": "Some of these results are doubtful; see the notes after them.", "structure": {"cell": {"a": 9.544, "c": 7.57}, "sites": [["Ce", "3a", 0, 0, 0], ["Cr", "9d", 0.4436, 0, 0], ["B", "3b", 0, 0, 0.5], ["B", "9e", 0.5589, 0, 0.5], ["O", "9e", 0.1449, 0, 0.5], ["O", "9e", 0.4134, 0, 0.5], ["O", "18f", 0.0306, 0.8117, 0.1873]], "relaxed_in": "r²SCAN+U (U = 1 eV on Ce and 1 eV on Cr)", "starting_structure": "a calculated one from the Open Quantum Materials Database"}, "values": {"electron_mass_mₑ": 3.8, "electron_masses_by_direction_mₑ": {"in the ab plane": 3.5, "along c": 4.7}, "electron_density_of_states_mass_mₑ": 2.1, "effective_density_of_conduction_states_at_300_K_per_cm3": 7.5e+19, "conduction_bottom_at": "Γ", "distance_to_the_next_conduction_band_of_its_spin_eV": 0.02, "distance_to_the_conduction_bottom_of_the_other_spin_eV": 0.84, "hole_mass_mₑ": "over 50", "hole_masses_by_direction_mₑ": {"in the ab plane": "over 50", "along c": "over 50"}, "hole_density_of_states_mass_mₑ": 21, "effective_density_of_valence_states_at_300_K_per_cm3": 2.4e+21, "valence_top_at": "Γ", "distance_to_the_next_valence_band_of_its_spin_eV": 1.47, "distance_to_the_valence_top_of_the_other_spin_eV": 2.26}, "ground_state": {"method": "r²SCAN+U", "program": "dft", "energy_above_hull_meV_per_atom": 4, "magnetic_order": "ferromagnetic"}, "notes_on_the_results": {"notes": ["Holes, whose edge lies at Γ: 340 mₑ in the ab plane and 240 along c, with a harmonic mean of 300. Their density-of-states mass, that of one band with both spins which would hold as many carriers as all their valleys do, is 21.1 mₑ. At the edge's own wavevector, the next band of its spin lies 1.50 eV lower. Among the states within 0.1 eV of the edge, that vertical distance falls to about 1.47 eV. The other spin's edge lies about 2.26 eV lower.", "The gap of these bands, 1.65 eV, is well under HSE06's, 3.54, but HSE06 can overstate the gaps of such compounds, so either may be the nearer.", "The conduction band may be cerium's 4f, which r²SCAN misplaces."], "on_the_method": {"known_error": "We have no test on magnets or on bands as narrow as its electrons' and holes', whose masses depend strongly on the functional and the U, and whose real carriers often hop as small polarons."}}, "run_times": {"this_property": ["r²SCAN+U single point with band energies, 5 runs (20 atoms, 256 k-points, spin-polarised): from 35 s (bands at 3 k-points) to 2.4 min (bands at 320 k-points) on 16 vCPUs, summing to 7.3 min.", "BoltzTraP2, band interpolation and Boltzmann transport (20 atoms, 7 bands, 140 irreducible k-points): 5 s on 4 vCPUs (AMD EPYC).", "Together these used 2.0 vCPU-hours."]}}